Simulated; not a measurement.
{"formula": "HfOS", "space_group": "P2_13", "property": "doping limits", "method": {"name": "r²SCAN supercells of the charged native defects, at one k-point, corrected for their size, and set against HSE06's band edges", "program": "VASP 6.6.1, with our DFT code for the band edges and the permittivity, and pydefect 0.10.1 for the correction", "known_error": "Where two crystals' limits differed by 0.75 eV or more, the one with the lower value had reached the higher measured carrier density in 26 of 26 p-type pairs, mostly against three oxides, and 36 of 47 n-type ones, and in wide gaps the limits can be too hopeful by 0.7 eV or more."}, "notes": ["The limits are from vacancies of Hf, O and S; interstitial Hf, O and S; the antisites O on Hf, S on Hf, Hf on O and Hf on S. Net charges are in brackets, with any spin. With its electrons paired, each is taken at its usual charges, or, if it has none, at growing charges of both signs, up to one that is too great for it, and beyond 4 only as far as its ions' full charges lead. Unpaired electrons are tried where one of those states has a level for them. A listed state needn't be the defect's stable one anywhere in the gap, and at a high charge may include carriers that the host traps beside it. The supercell has 48 atoms, and its images lie 9.8 Å apart. There, at one mean-value k-point, away from Γ, VASP relaxed 90 defect structures with PBEsol, and then, with r²SCAN, each defect's best at each charge that it held. A relaxation stops, often at its first step in the second functional, once it is predicted to gain under 4 meV more in the first or 8 meV in the second, and that gain is counted. One that runs out of steps may have up to 50 meV left. The size correction (after Kumagai and Oba) uses a static permittivity of 15.4.", "A limit is the Fermi level at which the first of these native defects costs nothing, and says nothing of whether a dopant dissolves or is shallow.", "The remaining notes are on the crystal's structure and ground state.", "The gap in r²SCAN is typically 20 to 30% too narrow, by our tests.", "With spin–orbit coupling a gap in r²SCAN is usually too narrow, so it needn't be nearer the real one than the gap without."], "caution": "The crystal's structure or ground state is in some doubt; see the notes after the results.", "structure": {"cell": {"a": 5.681}, "sites": [["Hf", "4a", 0.32, 0.32, 0.32], ["O", "4a", 0.9048, 0.9048, 0.9048], ["S", "4a", 0.5812, 0.5812, 0.5812]], "relaxed_in": "r²SCAN", "starting_structure": "a calculated one from the Materials Project"}, "values": {"host_band_gap_eV": 4.01, "p_type_limit_above_valence_band_eV": 0.51, "n_type_limit_below_conduction_band_eV": 0.0, "growth_for_these_limits": "the best for each doping"}, "ground_state": {"method": "r²SCAN", "program": "our DFT code", "energy_above_hull_meV_per_atom": 0, "magnetic_order": "none"}, "notes_on_the_results": {"notes": ["Aligned by the mean electrostatic potential, HSE06's valence-band top lies 0.40 eV below r²SCAN's, and its conduction-band bottom 0.33 eV above r²SCAN's, whose gap is 3.28 eV with the supercell's settings. These values leave out spin–orbit coupling, which narrows the ground state's gap by 0.11 eV. HSE06 can make a gap this wide too narrow, and both limits too hopeful. In our tests the limits were up to 0.7 eV too hopeful in main-group oxides and nitrides, and the gaps fell shortest in salts, while those of titanates and a tantalate were about right. The chemical potentials are bounded by the crystal's competing phases, calculated in our DFT code with r²SCAN at 0 K, and by O₂ at 1000 K and 1 bar, with free energies from CODATA and the NIST-JANAF tables. Any lower form of its own formula is ignored.", "p-type limit: 0.51 eV, counted from the valence-band top into the gap. With the Fermi level there, the O vacancy (2+) costs nothing. This is in the growth that favours p-type doping most, with chemical potentials, counted from the elements at 0 K, of −5.34 eV for Hf, −3.03 eV for O and −0.05 eV for S, in equilibrium with solid HfO₂ from the Materials Project and solid HfS₃ from the Materials Project.", "In that growth, with the Fermi level at the valence-band top, the formation energies, in the order in which the donors would pin it, are −1.01 eV for the O vacancy (2+), −0.71 eV for the S vacancy (2+), 2.11 eV for Hf on O (6+), 2.27 eV for Hf on S (6+), 3.31 eV for Hf on O (7+, spin 1/2), 2.59 eV for Hf on O (5+, spin 1/2), 2.18 eV for interstitial Hf (4+), 2.97 eV for Hf on S (5+, spin 1/2), 0.88 eV for the O vacancy (+, spin 1/2), 3.89 eV for Hf on S (4+), 3.28 eV for interstitial Hf (3+, spin 1/2), 3.44 eV for S on Hf (3+, spin 1/2), 5.09 eV for Hf on O (4+), 5.34 eV for O on Hf (4+), 1.56 eV for the S vacancy (+, spin 1/2), 5.15 eV for Hf on S (3+, spin 1/2), 5.27 eV for O on Hf (3+, spin 1/2), 3.83 eV for S on Hf (2+), 6.20 eV for Hf on O (3+, spin 1/2), 6.18 eV for O on Hf (2+), 6.80 eV for Hf on S (2+, spin 1), 7.93 eV for Hf on O (2+), 5.01 eV for S on Hf (+, spin 1/2), 7.66 eV for O on Hf (+, spin 1/2), 8.93 eV for Hf on S (+, spin 1/2) and 10.35 eV for Hf on O (+, spin 1/2). Where a defect costs more at a greater charge, by these energies it never takes that charge with the Fermi level in the gap. Around the O vacancy (2+), its 3 nearest Hf (at first 2.08 Å away) move about 0.35 Å outwards.", "n-type limit: 0.00 eV, counted from the conduction-band bottom into the gap. With the Fermi level there, the Hf vacancy (4−) costs nothing. By HSE06's edges that is too near the edge to tell whether n-type doping is hindered. This is in the growth that favours n-type doping most, with chemical potentials, counted from the elements at 0 K, of −1.35 eV for Hf, −5.03 eV for O and −2.04 eV for S, in equilibrium with solid HfO₂ from the Materials Project and solid Hf₅S₈ (structure by analogy). The limit depends on how stable solid Hf₅S₈ really is, for which only a predicted structure was used.", "In that growth, with the Fermi level at the conduction-band bottom, the formation energies, in the order in which the acceptors would pin it, are −0.01 eV for the Hf vacancy (4−), 4.12 eV for O on Hf (6−), 2.19 eV for the Hf vacancy (3−, spin 1/2), 4.99 eV for O on Hf (5−, spin 1/2), 3.19 eV for interstitial O (3−, spin 1/2), 4.56 eV for Hf on S (4−), 4.66 eV for O on Hf (4−), 4.95 eV for S on Hf (4−), 2.74 eV for interstitial O (2−), 4.14 eV for interstitial S (3−, spin 1/2), 4.50 eV for Hf on S (3−, spin 1/2), 7.14 eV for Hf on O (4−), 3.78 eV for interstitial S (2−), 6.38 eV for O on Hf (3−, spin 1/2), 6.49 eV for S on Hf (3−, spin 1/2), 4.58 eV for Hf on S (2−), 7.62 eV for Hf on O (3−, spin 1/2), 6.86 eV for S on Hf (2−), 7.19 eV for Hf on O (2−), 4.47 eV for interstitial O (−, spin 1/2), 9.37 eV for O on Hf (2−), 4.96 eV for Hf on S (−, spin 1/2), 5.55 eV for interstitial S (−, spin 1/2), 7.13 eV for Hf on O (−, spin 1/2), 8.69 eV for S on Hf (−, spin 1/2) and 12.31 eV for O on Hf (−, spin 3/2). Where a defect costs more at a greater charge, by these energies it never takes that charge with the Fermi level in the gap. Around the Hf vacancy (4−), its 3 nearest O (at first 2.08 Å away) move about 0.2 Å outwards.", "S on Hf (4+) is left out, since it doesn't hold that charge here, and takes electrons from the valence band or from distant atoms. The S vacancy (2−), the S vacancy (−), S on Hf (6−) and S on Hf (5−) are left out, since each doesn't hold that charge here, and gives electrons to the conduction band or to distant atoms. Whether a defect holds a charge was tested only in PBEsol or r²SCAN, so a state that is left out might be held with the Fermi level between r²SCAN's band edge and HSE06's. The n-type limit lies beyond r²SCAN's own band edge, so such a state could pin the Fermi level sooner. A hole or an electron in a wide orbital that is made of a band's own states is taken to move with that band's edge from r²SCAN to HSE06. The formation energies above include that change, which is 0.40 eV for Hf on O (7+, spin 1/2), 0.33 eV for interstitial O (3−, spin 1/2), 0.33 eV for interstitial S (3−, spin 1/2), 0.66 eV for Hf on O (2−), 0.66 eV for Hf on O (4−), 0.33 eV for Hf on O (−, spin 1/2) and 0.99 eV for Hf on O (3−, spin 1/2).", "The remaining notes are on the crystal's structure and ground state.", "Learned potentials relaxed some other structures of this formula and put them higher, and DFT didn't calculate them, so one may still be lower."]}, "run_times": {"this_property": ["Our DFT code, r²SCAN single point (12 atoms, 54 k-points): 14 s on 4 vCPUs (Intel Xeon).", "Our DFT code, HSE06 single point with band energies (12 atoms, 32 k-points, bands at 2 k-points): 25 s on 16 vCPUs (AMD EPYC).", "Our DFT code, r²SCAN single point with band energies (12 atoms, 5×5×5 k-mesh, bands at 4 k-points): 9 s on 4 vCPUs (AMD EPYC).", "Our DFT code, r²SCAN DFPT Γ-point phonons, permittivity and Born charges with their ground state (12 atoms, 54 k-points, further k-points of its own for the field's response): 19 s on 16 vCPUs (AMD EPYC).", "pydefect, finite-size charge corrections, 147 runs: 2 to 4 s each on 4 vCPUs, summing to 7.2 min.", "Its runs, timed or not, include those on the perfect crystal, and any on an element, but not those behind its hull of competing phases."]}}